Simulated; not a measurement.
{"formula": "Gd2TiO5", "space_group": "Pnma", "property": "electronic permittivity and Born charges", "method": {"name": "HSE06 perturbation theory, with the ions held, on the structure from r²SCAN, in its magnetic order", "program": "dft", "known_error": "In our tests of HSE06 on 15 magnetic insulators, beside four in which it gave no value or didn't finish, the electronic permittivity was typically 6% from the measured one, and no crystal's mean error was much over 10%, except in two compounds of Eu, whose values were 20 and 51% too high."}, "notes": ["The indices and the reflectance, at normal incidence, hold well below the gap and above the vibrations, and the polarisability is by Clausius and Mossotti's relation. A single permittivity is a mean over directions, and the single index and the reflectance follow from the mean electronic permittivity. The principal indices are listed lowest first, and the birefringence is their spread.", "Tensors have x along a and y in the plane of a and b, and a Born tensor is that of the atom at its site's listed position, with a row for each direction of the field. An element's sites are numbered in the structure's order.", "The structure's stability wasn't tested in HSE06.", "The remaining notes are on the crystal's structure and ground state.", "In a wide-gap oxide of Ti, V, Nb, Ta, Mo or W, the gap in r²SCAN is typically 0 to 15% below the measured edge of absorption, by our tests.", "r²SCAN can choose the wrong magnetic order, or give one to a crystal that really has none."], "caution": "The crystal's structure or ground state is in some doubt; see the notes after the results.", "values": {"electronic_permittivity": 3.95, "refractive_index": 1.99, "principal_refractive_indices": [1.977, 1.991, 1.998], "birefringence": 0.021, "reflectance_below_the_gap": 0.109, "electronic_polarisability_Å3_per_formula_unit": 13.2, "electronic_permittivity_tensor": [[3.91, 0, 0], [0, 3.99, 0], [0, 0, 3.96]], "born_charges_e": [{"site": "Gd1", "mean": 4.08, "tensor": [[4.29, 0, -0.02], [0, 3.91, 0], [-0.4, 0, 4.06]]}, {"site": "Gd2", "mean": 3.82, "tensor": [[3.87, 0, 0.3], [0, 3.93, 0], [-0.03, 0, 3.67]]}, {"site": "Ti", "mean": 4.5, "tensor": [[3.79, 0, 0.17], [0, 5.04, 0], [0.48, 0, 4.66]]}, {"site": "O1", "mean": -2.27, "tensor": [[-3.65, 0, -0.8], [0, -1.85, 0], [-0.83, 0, -1.32]]}, {"site": "O2", "mean": -2.59, "tensor": [[-1.89, 0, -0.13], [0, -2.25, 0], [-0.27, 0, -3.64]]}, {"site": "O3", "mean": -2.56, "tensor": [[-2.25, 0, 0.34], [0, -2.41, 0], [0.35, 0, -3.03]]}, {"site": "O4", "mean": -2.48, "tensor": [[-1.62, 0, -0.04], [0, -3.98, 0], [0.11, 0, -1.83]]}, {"site": "O5", "mean": -2.5, "tensor": [[-2.54, 0, -0.11], [0, -2.38, 0], [-0.41, 0, -2.57]]}]}, "structure": {"cell": {"a": 10.485, "b": 3.744, "c": 11.337}, "sites": [["Gd", "4c", 0.1118, 0.25, 0.2222], ["Gd", "4c", 0.1368, 0.25, 0.5562], ["Ti", "4c", 0.1769, 0.25, 0.8792], ["O", "4c", 0.0121, 0.25, 0.8448], ["O", "4c", 0.224, 0.25, 0.0405], ["O", "4c", 0.26, 0.25, 0.73], ["O", "4c", 0.2653, 0.25, 0.3819], ["O", "4c", 0.4932, 0.25, 0.1046]], "relaxed_in": "r²SCAN", "starting_structure": "a calculated one from the Materials Project"}, "ground_state": {"method": "r²SCAN", "program": "dft", "energy_above_hull_meV_per_atom": 0, "magnetic_order": "antiferromagnetic", "kind_of_order_is_decided_in_this_method": false}, "notes_on_the_results": {"notes": ["The remaining notes are on the crystal's structure and ground state.", "Learned potentials relaxed some other structures of this formula and put them higher, and DFT didn't calculate them, so one may still be lower.", "The magnetic order is undecided, since the lowest states are too close to rank with confidence.", "The gap depends on the order: in r²SCAN and on the same k-points, another state, with a net moment of 3.5 μB per formula unit, has a gap that is 0.05 eV narrower."]}, "run_times": {"this_property": ["HSE06 single point (32 atoms, 6 k-points, spin-polarised): 9.2 min on 16 vCPUs (AMD EPYC).", "HSE06 DFPT permittivity and Born charges with their ground state (32 atoms, 6 k-points, spin-polarised): 32 min on 16 vCPUs (AMD EPYC).", "Together these used 11 vCPU-hours."]}}